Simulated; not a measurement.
{"formula": "Mn10Ge3Si3", "space_group": "P-62m", "property": "magnetic moments under pressure", "method": {"name": "r²SCAN, from cells of slightly less and more volume with the shape and atoms relaxed, at 0 K", "program": "dft", "known_error": "In our tests of r²SCAN on three strongly magnetic metals, the net moment's fall with pressure was within 12% of the measured one in two of them, but three times too small in YFe₂, and in 29 crystals whose d ln m/d ln V was 1 or more, another meta-GGA found no magnetic order in half, and typically differed by a factor of two in the rest."}, "notes": ["r²SCAN can give V, Cr or Mn moments that are too large, or that the real metal lacks, and may then make it far too soft. In one test, on ten metals in which a third or more of the atoms were of those elements and had at least 1 μB, three bulk moduli were 24 to 43% below the measured ones, and the rest within 18%.", "The remaining notes are on the crystal's structure and ground state.", "r²SCAN can give a metal moments that are too large, or that the real one lacks, and can choose the wrong order.", "r²SCAN's large moments on Mn made several metals' volumes over 5% too large in our tests."], "values": {"log_moment_slope_with_log_volume": 0.81, "hydrostatic_bulk_modulus_GPa": 127}, "structure": {"cell": {"a": 7.067, "c": 4.914}, "sites": [["Mn", "3f", 0.2417, 0, 0], ["Mn", "3g", 0.7566, 0, 0.5], ["Mn", "4h", "1/3", "2/3", 0.2547], ["Ge", "3f", 0.6009, 0, 0], ["Si", "3g", 0.3961, 0, 0.5]], "relaxed_in": "r²SCAN", "starting_structure": "a calculated one from the Materials Project"}, "ground_state": {"method": "r²SCAN", "program": "dft", "energy_above_hull_meV_per_atom": 13, "magnetic_order": "ferromagnetic"}, "notes_on_the_results": {"notes": ["With 2% less and more volume (steps of 0.02 in ln V), and the shape and atoms relaxed, in the same magnetic order, the pressure changes by +2.69 and −2.40 GPa, which is a bulk modulus of 127 GPa. Each 1% of volume changes a by 0.31% and c by 0.38%.", "The integral of the spin density's size, which is 2.07 μB per atom, changes by −1.61% when squeezed and by +1.65% when stretched, so d ln m/d ln V is 0.81. The net moment changes by −0.400 and +0.418 μB per formula unit."]}, "run_times": {"this_property": ["r²SCAN relaxation in a fixed cell, 5 runs (16 atoms, 490 k-points, spin-polarised): from 31 s (1 step) to 52 s (4 steps) on 16 vCPUs (AMD EPYC), summing to 3.4 min."]}}